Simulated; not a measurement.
{"molecule": "SiF2(NHtBu)", "what": "The cross section and rate for the ionisation of (tert-butylamido)difluorosilicon by electrons, with its polarisability, in the gas", "formula": "C4H10F2NSi", "ligands": {"NHtBu": "tert-butylamido"}, "about": "Each species is calculated as one molecule in vacuum, in its lowest form found. Molecules are chosen to fill series, and some have never been made.", "series": ["The ions of Si(NHtBu)X2, in the gas", "The ions of SiF2X, in the gas", "The ions of SiFₙ(NHtBu), in the gas"], "method": {"structure": "The lowest form found of the neutral, a doublet, from starts that the learned potential OrbMol-v2 proposed. It was relaxed in ωB97X-D3(BJ), in PySCF.", "cross_section": "The binary-encounter-Bethe (BEB) model of Kim and Rudd (Phys. Rev. A 50, 3954), a formula with no fitted constant, on the binding and kinetic energies of Hartree–Fock orbitals from PySCF 2.15.1. Those are in def2-TZVP. The level with the largest share (94%) of the orbital that ωB97X-D3(BJ)'s ion lacks is moved to ωB97M-V's vertical ionisation energy, as is any that lies above that, and the others keep Hartree–Fock's energies, which are often too deep. The rates depend strongly on those levels, so they're rougher than the peak. It's the total over all the ions that a collision gives, but leaves out excitation followed by autoionisation. Orbitals of like energies are listed together. Atoms beyond Ne have that basis uncontracted, and SBKJC core potentials, after Huo and Kim (Chem. Phys. Lett. 319, 576). Ionisation from those cores is left out.", "on_G₀W₀'s_levels": "The same sum, on ωB97X-D3(BJ)'s orbitals in that basis, with their binding energies from PySCF's G₀W₀ (density-fitted, by analytic continuation), and with no level moved. Each estimates a band of the photoelectron spectrum, without spin–orbit coupling, though beyond about 20 eV a real band often breaks up into satellites. Levels that DFT puts deeper than 40 eV only keep DFT's energies, and are marked so. A level's make-up is Löwdin's, in the free atoms' orbitals. Each spin has levels of its own, which only roughly stand for the ion's multiplets.", "dipole_and_polarisability": "ωB97M-V without its VV10 term, in PySCF, with all electrons in x2c-TZVPPall and diffuse functions. The polarisability is the electronic part alone, from the dipole in small static fields."}, "checks_against_measurements": ["On 13 measured peak cross sections of main-group molecules (etchants, CO2 and halides of Si, Ga, Ge and Sn), BEB on Hartree–Fock's levels is off by a mean of 1.54 Å² (20.6%), and it misses the limits that were set beforehand (20% in values, 50% in their differences, and 85% of those with the right sign). Its mean signed error is -9.8%, and its largest is 3.71 Å². Its differences between related molecules are 38% off, and 10 of the 11 that are clearly not zero have the right sign. On those 13, BEB on G₀W₀'s levels is off by 22.7%, and misses the limits too. On 7 more (alcohols, oxides of nitrogen and C2H2), which are too few to judge, the two are off by 12.5% and 20.6%, or 16.1% and 19.5% with a rough value for SiMe4.", "The rates, and the cross sections away from the peak, aren't checked.", "On 240 measured photoelectron bands up to 20 eV, of 50 small closed-shell molecules with no metal (matched in order), G₀W₀ is off by a mean of 0.24 eV (1.6%) and at most 1.0 eV, which passes the limit of 3% that was set beforehand. On 58 measured first bands of closed shells, many with heavy atoms, G₀W₀ is off by a mean of 0.15 eV (1.3%) and at most 0.5 eV, which passes the limit of 3% that was set beforehand. Radicals' aren't checked.", "On 16 measured polarisabilities (of hydrides, halides, three metallocenes and OsO4), ωB97M-V is off by a mean of 0.31 Å³ (3.6%), which passes the limit of 6% that was set beforehand, as do its trends. It had no case like this one, so this counts as unchecked."], "vertical_ionisation_energy_eV": {"ωB97M-V": 8.19, "PBE0-D3(BJ)": 8.3, "r²SCAN-D4": 8.2, "B2GP-PLYP-D3(BJ)": 8.24, "CCSD(T)": 8.23}, "Hartree–Fock_orbitals_[binding_eV,kinetic_eV,electrons]": [[9.6, 34.5, 1, "moved to the ionisation energy"], [10.8, 41.7, 1], [11.7, 39.0, 1], [13.0, 35.5, 2], [13.5, 33.5, 2], [14.2, 37.7, 2], [14.3, 28.8, 2], [14.7, 29.8, 2], [15.2, 27.2, 2], [15.9, 31.6, 2], [16.9, 29.8, 2], [17.2, 64.3, 3], [17.5, 60.9, 1], [17.6, 72.0, 2], [17.9, 53.2, 1], [18.1, 60.1, 1], [18.1, 73.4, 1], [18.6, 72.3, 1], [18.7, 61.1, 2], [19.3, 74.6, 2], [20.5, 56.0, 1], [20.8, 48.7, 1], [21.4, 47.2, 1], [21.7, 52.3, 1], [25.7, 34.6, 4], [28.5, 40.4, 2], [32.8, 44.2, 2], [43.1, 102.6, 4], [305.9, 435.9, 8], [423.2, 601.8, 2], [715.2, 1013.4, 4]], "BEB_cross_section_Å²": {"10 eV": 0.187, "12 eV": 0.451, "15 eV": 1.28, "20 eV": 4.17, "30 eV": 9.47, "50 eV": 14.5, "70 eV": 16.0, "100 eV": 16.0, "200 eV": 13.3, "500 eV": 8.07, "1000 eV": 4.97}, "its_peak": {"eV": 85, "Å²": 16.2}, "BEB_rate_coefficient_for_Maxwellian_electrons_m³_per_s": {"kT = 2 eV": {"value": 2.9e-16, "with_the_methods'_highest_and_lowest_ionisation_energies": [2.8e-16, 2.9e-16]}, "kT = 3 eV": {"value": 2.3e-15, "with_the_methods'_highest_and_lowest_ionisation_energies": [2.2e-15, 2.3e-15]}, "kT = 5 eV": {"value": 1.6e-14, "with_the_methods'_highest_and_lowest_ionisation_energies": [1.6e-14, 1.6e-14]}, "kT = 10 eV": {"value": 9.3e-14, "with_the_methods'_highest_and_lowest_ionisation_energies": [9.3e-14, 9.3e-14]}}, "on_G₀W₀'s_levels": {"G₀W₀_levels_[binding_eV,kinetic_eV,electrons,make-up]": [[8.6, 36.4, 1, "28% Si 3s, 26% Si 3p"], [9.9, 43.4, 1, "67% N 2p"], [10.5, 42.9, 1, "52% N 2p"], [12.2, 36.8, 2, "70% C 2p, 21% H 1s"], [12.6, 34.1, 2, "62% C 2p, 27% H 1s"], [13.3, 41.2, 2, "42% C 2p, 24% H 1s"], [13.5, 30.0, 2, "56% C 2p, 40% H 1s"], [13.9, 32.4, 2, "52% C 2p, 36% H 1s"], [14.3, 29.8, 2, "56% C 2p, 32% H 1s"], [15.0, 76.7, 2, "79% F 2p"], [15.1, 59.3, 1, "52% F 2p, 23% C 2p"], [15.2, 66.8, 2, "67% F 2p"], [15.5, 72.4, 1, "78% F 2p"], [15.8, 57.0, 4, "54% F 2p, 28% C 2p"], [15.9, 36.4, 1, "50% C 2p"], [16.2, 50.1, 1, "44% F 2p, 28% C 2p"], [16.6, 50.4, 1, "38% F 2p, 34% C 2p"], [16.6, 58.2, 2, "52% F 2p, 22% C 2p"], [17.0, 64.4, 1, "61% F 2p"], [17.1, 45.8, 1, "29% C 2p, 29% F 2p"], [17.3, 49.1, 1, "34% F 2p, 24% C 2p"], [18.7, 52.9, 2, "42% F 2p"], [19.4, 42.3, 2, "22% N 2p"], [22.8, 35.4, 4, "46% C 2s, 32% H 1s"], [24.8, 41.6, 2, "38% C 2s, 20% H 1s"], [28.1, 44.7, 2, "39% N 2s, 29% C 2s"], [36.9, 103.8, 3, "87% F 2s"], [37.4, 100.0, 1, "84% F 2s"], [280.0, 435.5, 8, "99% C 1s", "DFT's"], [392.1, 601.3, 2, "100% N 1s", "DFT's"], [673.5, 1012.9, 4, "100% F 1s", "DFT's"]], "BEB_cross_section_Å²": {"10 eV": 0.124, "12 eV": 0.485, "15 eV": 1.69, "20 eV": 5.33, "30 eV": 11.3, "50 eV": 16.6, "70 eV": 18.1, "100 eV": 18.1, "200 eV": 14.9, "500 eV": 8.97, "1000 eV": 5.5}, "its_peak": {"eV": 82, "Å²": 18.3}, "BEB_rate_coefficient_for_Maxwellian_electrons_m³_per_s": {"kT = 2 eV": 3.2e-16, "kT = 3 eV": 2.7e-15, "kT = 5 eV": 1.9e-14, "kT = 10 eV": 1.1e-13}, "agreement": "Its first level, at 8.63 eV, is 5% above ωB97M-V's vertical ionisation energy. Its peak is 13% above that on Hartree–Fock's levels, and its rate at kT = 3 eV is 21% above theirs."}, "in_ωB97M-V": {"dipole_moment_D": 3.25, "mean_polarisability_Å³": 12.9}, "atoms_in_ωB97X-D3(BJ)_Å": "Si 0.000 0.000 0.000; F -0.494 -1.521 -0.140; F -0.199 0.682 -1.439; C -0.204 1.821 3.184; C -1.106 0.779 2.508; C -0.676 -0.632 2.919; C -2.571 1.013 2.900; N -1.000 0.897 1.044; H 0.849 1.656 2.906; H -0.289 1.769 4.281; H -0.484 2.840 2.870; H 0.374 -0.824 2.640; H -1.306 -1.393 2.437; H -0.755 -0.751 4.010; H -2.903 2.016 2.584; H -3.221 0.269 2.418; H -2.700 0.943 3.992; H -1.283 1.803 0.693", "run_times": ["ωB97X-D3(BJ) relaxations of a neutral species, with its vibrations, and its single points in four functionals and with spin–orbit coupling, and its ions at that structure, its Hartree–Fock orbitals and its dipole in small fields, in PySCF (18 atoms): 1,303 s on 8 vCPUs (AMD EPYC).", "ωB97X-D3(BJ) single points of a neutral and its cation, with the neutral's Hartree–Fock orbitals and G0W0 levels, in PySCF (18 atoms): 127 s on 8 vCPUs (AMD EPYC)."]}